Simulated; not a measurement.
{"formula": "CaPd6Sn6", "space_group": "Immm", "property": "plasma frequency and Fermi velocity", "method": {"name": "r²SCAN", "program": "The DFT code and BoltzTraP2 26.3.1", "known_error": "In our tests on 28 metals, its plasma frequencies missed the measured ones by 13% in the median and were mostly too high, most of all in the magnets Fe and FeSn, at 1.7 and 2.6 times the measured."}, "notes": ["BoltzTraP2 interpolated the bands from 998 irreducible k-points. The sums over the Fermi surface are at 300 K, without spin–orbit coupling. The plasma frequency is Drude's, unscreened. All electrons are taken to have one mean free path λ, which isn't calculated. Correlations that make electrons heavier are left out."], "values": {"plasma_frequency_eV": 3.42, "rms_fermi_velocity_1e5_m_per_s": 4.49, "resistivity_times_mean_free_path_1e-16_ohm_m2": 21.3, "lowest_plasma_frequency_eV": 2.48, "highest_plasma_frequency_eV": 4.7, "resistivity_times_mean_free_path_along_best_axis_1e-16_ohm_m2": 12.1, "resistivity_times_mean_free_path_along_worst_axis_1e-16_ohm_m2": 35.3}, "structure": {"cell": {"a": 5.739, "b": 8.879, "c": 9.903}, "sites": [["Ca", "2a", 0, 0, 0], ["Pd", "4h", 0, 0.2477, 0.5], ["Pd", "8k", 0.25, 0.25, 0.25], ["Sn", "4g", 0, 0.3403, 0], ["Sn", "4i", 0, 0, 0.3347], ["Sn", "4j", 0.5, 0, 0.1678]], "relaxed_in": "r²SCAN", "starting_structure": "a calculated one from the Alexandria database"}, "ground_state": {"method": "r²SCAN", "program": "dft", "energy_above_hull_meV_per_atom": 41, "magnetic_order": "none"}, "notes_on_the_results": {"notes": ["The plasma frequency is 4.70 eV along b, 2.62 along a and 2.48 along c, with a root mean square of 3.42. On their own k-mesh, these sums have 0.43 states per eV and atom at the Fermi level.", "The resistivity times λ is 12.1 × 10⁻¹⁶ Ω m² along b, 33.5 along a and 35.3 along c, with a harmonic mean of 21.3."]}, "run_times": {"this_property": ["r²SCAN single point with band energies, 7 runs (13 atoms, 180 k-points): from 14 s (bands at 54 k-points) to 49 s (bands at 998 k-points) on 16 vCPUs (AMD EPYC), summing to 3.8 min.", "BoltzTraP2, band interpolation and Boltzmann transport, 4 runs (13 atoms, 6 bands): from 4 s (54 irreducible k-points) to 10 s (998 irreducible k-points) on 4 vCPUs (AMD EPYC), summing to 26 s.", "Together these used 62 vCPU-minutes."]}}